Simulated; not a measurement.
{"formula": "CsIn2AcI6", "space_group": "R3", "property": "electric field gradients and quadrupole couplings", "method": {"name": "r²SCAN+rVV10", "program": "dft", "known_error": "In our tests on 74 crystals, 83 quadrupole couplings of various elements lay typically 10% from the measured ones, and within 25% four times in five, though small ones can be far off."}, "notes": ["The gradients are for atoms at rest. Vzz is the tensor's principal value of largest size. A coupling is the size of eQVzz/h, for the isotope's tabulated quadrupole moment Q (Stone, IAEA, INDC(NDS)-0833, 2021). A site's number counts its element's sites in the structure's order.", "Spin–orbit coupling is left out, which can move the gradients at and beside In and I. In our tests it moved some heavy elements' by next to nothing, and Bi's in Bi₂Se₃ by over half.", "We haven't compared a gradient at Ac with measurement, so the known error doesn't cover it.", "The remaining notes are on the crystal's structure and ground state.", "The gap of a halide in r²SCAN+rVV10 is typically 25 to 35% too narrow, by our tests.", "With spin–orbit coupling a gap in r²SCAN+rVV10 is usually too narrow, so it needn't be nearer the real one than the gap without."], "caution": "Some of these results are doubtful; see the notes after them.", "values": {"sites": {"Cs": {"Vzz_1e21_V_per_m2": 3.9, "asymmetry": 0.0, "isotope": "133Cs", "quadrupole_coupling_size_MHz": 0.324, "highest_NQR_line_MHz": 0.069}, "In1": {"Vzz_1e21_V_per_m2": -0.171, "asymmetry": 0.0, "isotope": "115In", "quadrupole_coupling_size_MHz": 3.19, "highest_NQR_line_MHz": 0.531}, "In2": {"Vzz_1e21_V_per_m2": -0.33, "asymmetry": 0.0, "isotope": "115In", "quadrupole_coupling_size_MHz": 6.18, "highest_NQR_line_MHz": 1.03}, "Ac": {"Vzz_1e21_V_per_m2": -3.1, "asymmetry": 0.0}, "I1": {"Vzz_1e21_V_per_m2": -8.73, "asymmetry": 0.58, "Vzz_axis": "at 86° to its shortest bond (to Ac)", "isotope": "127I", "quadrupole_coupling_size_MHz": 145, "highest_NQR_line_MHz": 41.1}, "I2": {"Vzz_1e21_V_per_m2": -10.5, "asymmetry": 0.98, "isotope": "127I", "quadrupole_coupling_size_MHz": 174, "highest_NQR_line_MHz": 46.1}}}, "structure": {"cell": {"a": 8.793, "c": 22.488}, "sites": [["Cs", "3a", 0, 0, 0], ["In", "3a", 0, 0, 0.2088], ["In", "3a", 0, 0, 0.729], ["Ac", "3a", 0, 0, 0.5299], ["I", "9b", 0.0367, 0.3373, 0.1203], ["I", "9b", 0.0903, 0.7356, 0.2922]], "relaxed_in": "r²SCAN+rVV10", "starting_structure": "a calculated one from the Alexandria database"}, "ground_state": {"method": "r²SCAN+rVV10", "program": "dft", "energy_above_hull_meV_per_atom": 98, "magnetic_order": "none"}, "notes_on_the_results": {"notes": ["By Löwdin's projections, I1's p orbital along the axis of Vzz holds 1.82 electrons, and the two across it 1.73 each on average; I2's p orbital along the axis of Vzz holds 1.82 electrons, and the two across it 1.72 each on average. These counts move charge from anions to cations, so they compare only between sites with like neighbours, and to about 0.03 electron. In our tests an imbalance of under 0.2 electron followed the gradient poorly.", "Where the asymmetry is near 1, Vzz's sign and axis say little.", "The remaining notes are on the crystal's structure and ground state.", "The crystal's relaxation moved far from the starting structure."]}, "run_times": {"this_property": ["r²SCAN+rVV10 single point with electric field gradients (10 atoms, 98 k-points): 2.5 min on 4 vCPUs (Intel Xeon).", "r²SCAN+rVV10 single point (10 atoms, 98 k-points): 3.3 min on 4 vCPUs (Intel Xeon).", "Together these used 23 vCPU-minutes."]}}